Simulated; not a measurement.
{"formula": "LaRhPtGa2", "space_group": "P4/nmm", "property": "electric field gradients and quadrupole couplings", "method": {"name": "r²SCAN", "program": "dft", "known_error": "These runs use's own PAW data, which differ from the ground state's."}, "notes": ["The gradients are for atoms at rest. Vzz is the tensor's principal value of largest size. A coupling is the size of eQVzz/h, for the isotope's tabulated quadrupole moment Q (Stone, IAEA, INDC(NDS)-0833, 2021). A site's number counts its element's sites in the structure's order.", "Spin–orbit coupling is left out, which can move the gradients at and beside Pt. In our tests it moved some heavy elements' by next to nothing, and Bi's in Bi₂Se₃ by over half.", "We haven't compared a gradient at Pt with measurement, so the known error doesn't cover it."], "caution": "Some of these results are doubtful; see the notes after them.", "values": {"sites": {"La": {"Vzz_1e21_V_per_m2": 1.9, "asymmetry": 0.0, "isotope": "139La", "quadrupole_coupling_size_MHz": 9.47, "highest_NQR_line_MHz": 2.03}, "Rh": {"Vzz_1e21_V_per_m2": -5.05, "asymmetry": 0.0}, "Pt": {"Vzz_1e21_V_per_m2": 10.0, "asymmetry": 0.0, "Vzz_axis": "along c"}, "Ga1": {"Vzz_1e21_V_per_m2": -1.38, "asymmetry": 0.0, "isotope": "69Ga", "quadrupole_coupling_size_MHz": 5.69, "highest_NQR_line_MHz": 2.85}, "Ga2": {"Vzz_1e21_V_per_m2": -3.88, "asymmetry": 0.0, "isotope": "69Ga", "quadrupole_coupling_size_MHz": 16.1, "highest_NQR_line_MHz": 8.03}}}, "structure": {"origin_choice": 2, "cell": {"a": 4.329, "c": 10.24}, "sites": [["La", "2c", 0.25, 0.25, 0.2498], ["Rh", "2c", 0.25, 0.25, 0.6256], ["Pt", "2a", 0.75, 0.25, 0], ["Ga", "2b", 0.75, 0.25, 0.5], ["Ga", "2c", 0.25, 0.25, 0.8693]], "relaxed_in": "r²SCAN", "starting_structure": "a calculated one from the Open Quantum Materials Database"}, "ground_state": {"method": "r²SCAN", "program": "dft", "energy_above_hull_meV_per_atom": 92, "magnetic_order": "none"}, "notes_on_the_results": {"notes": ["At Pt, a coarser mesh of k-points changes the gradient by 8%.", "By Löwdin's projections in the DFT code, Pt's d orbitals hold 9.00 electrons, and dxy + dx²−y² − (dxz + dyz)/2 − dz² is −0.04, with z along the axis of Vzz. These counts move charge from anions to cations, so they compare only between sites with like neighbours, and to about 0.03 electron. A positive imbalance makes Vzz more positive, but uneven p orbitals, which aren't counted, often outweigh it.", "The gradient at Pt is what is left of large parts that cancel.", "At La, Rh, Ga1 and Ga2, a coarser mesh of k-points may change the gradient by up to a quarter, or by 0.04 × 10²¹ V/m² where it is small.", "The remaining notes are on the crystal's structure and ground state.", "The crystal lies 92 meV per atom above another structure of this formula, one from OQMD in space group P4/nmm too but with its atoms arranged differently."]}, "run_times": {"this_property": ["r²SCAN single point with electric field gradients (10 atoms, 2,048 k-points): 1.8 min on 4 vCPUs (Intel Xeon).", "r²SCAN single point with electric field gradients on a coarser k-mesh as a check (10 atoms, 968 k-points): 63 s on 4 vCPUs (Intel Xeon).", "r²SCAN single point (10 atoms, 486 k-points): 32 s on 4 vCPUs (Intel Xeon).", "Together these used 14 vCPU-minutes."]}}